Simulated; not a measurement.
{"formula": "K3FeCl5", "space_group": "I422", "property": "Bader charges", "method": {"name": "r²SCAN+U+rVV10 (U = 2.5 eV on Fe), with Bader's analysis of the density", "program": "our DFT code", "known_error": "In our tests on over 100 crystals, our DFT code's and VASP's mean charges of an element differed by 0.01 e in the median, and by about 0.3 e at most, in perchlorates, where our DFT code's match a calculation with all the electrons."}, "notes": ["Sites are numbered by element in the order of the structure's list, and are given only where an element's atoms differ by 0.05 e or more.", "A Bader charge is not an oxidation state: in a salt it's usually smaller, and in an alloy it also counts how the atoms share the space.", "Our own script averages the atoms' charges, and gives any maximum of the density on a bond between two like atoms of a non-metal or metalloid to those atoms.", "The remaining notes are on the crystal's structure and ground state.", "In our tests on five chlorides and bromides, the gap in r²SCAN with a U was up to 1.5 eV too narrow.", "r²SCAN+U+rVV10 can choose the wrong magnetic order, or give one to a crystal that really has none.", "With a U, an order of the d orbitals can distort a crystal far more than it really does."], "caution": "The crystal's structure or ground state is in some doubt; see the notes after the results.", "structure": {"cell": {"a": 8.268, "c": 14.194}, "sites": [["K", "2a", 0, 0, 0], ["K", "2b", 0, 0, 0.5], ["K", "8j", 0.1583, 0.6583, 0.25], ["Fe", "4c", 0, 0.5, 0], ["Cl", "4e", 0, 0, 0.266], ["Cl", "16k", 0.1429, 0.337, 0.1016]], "relaxed_in": "r²SCAN+U+rVV10 (U = 2.5 eV on Fe)", "starting_structure": "a calculated one from the Alexandria database"}, "values": {"mean_charges_e": {"K": 0.87, "Fe": 1.3, "Cl": -0.78}, "charges_of_unlike_sites_e": {"Cl1": -0.85, "Cl2": -0.76}, "mean_basin_volumes_Å3": {"K": 20.9, "Fe": 13.2, "Cl": 33.3}}, "ground_state": {"method": "r²SCAN+U+rVV10", "program": "our DFT code", "energy_above_hull_meV_per_atom": 31, "magnetic_order": "antiferromagnetic", "kind_of_order_is_decided_in_this_method": false}, "notes_on_the_results": {"notes": ["The remaining notes are on the crystal's structure and ground state.", "The crystal's relaxation began in space group I4/mcm with 18 atoms in the primitive cell, and didn't keep that symmetry.", "The magnetic order is undecided, since the lowest states are too close to rank with confidence."]}, "run_times": {"this_property": ["Our DFT code, r²SCAN+U+rVV10 single point with Bader charges (18 atoms, 75 k-points, spin-polarised): 2.1 min on 16 vCPUs (Intel Xeon)."]}}